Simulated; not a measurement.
{"title": "Na dissolved in IrO₂", "series": ["Guests in IrO₂, between the sites", "Guests in IrO₂, on the Ir site", "Na in conducting borides, oxides and phosphides, between the sites", "Na in conducting borides, oxides and phosphides, on a metal's site"], "method": "Plane-wave PAW DFT in our DFT code, in a neutral periodic cell of the ideal crystal, of fixed size, at 0 K, with no zero-point energy or spin–orbit coupling. The learned potential PET-MAD-S 1.6 proposed starting structures, and gives none of the values. r²SCAN relaxed them with quicker settings: a 2×2×2 k-mesh, a smearing of 0.2 eV, coarser grids, larger cores for a host's late metals, and plane waves that fade out around 390 eV. r²SCAN's energies are single points at those structures, on a 5×5×5 mesh (interpolated from a coarser one) with that cutoff at 570 eV and a search for lower electronic and magnetic states, and are extrapolated from a smearing of 0.1 eV to none. PBEsol, RPBE and optB86b-vdW gave single points on the coarse mesh, with spin only where r²SCAN has moments and with those structures stretched to each one's own lattice, and take r²SCAN's correction for the mesh.", "definitions": "A solution energy is that of putting one guest atom in the crystal, and is positive where that costs energy. The guest comes from body-centred cubic Na. A removed host atom goes to a reservoir at either of two limits. Each is where the host meets that pure element (face-centred cubic Ir; O₂ gas) or, if that comes first, where the other element's vacancies cost nothing. Each method has its own limits, which are named as in r²SCAN. These are outer bounds, which ignore antisites, the host's other compounds and any that the guest would form. A relaxation volume is by how much the defect would swell the crystal at a fixed shape (which the bulk modulus also assumes), from the cell's pressure. The strain energy is roughly what that swelling would take off the solution energy, and hasn't been taken off. A route's highest saddle includes the making of any vacancy, and so is its activation energy in equilibrium, along its easiest direction. Routes and sites that aren't listed aren't compared, and may be lower.", "known_errors": "These solution energies haven't been checked against measurements. Interstitials' barriers in compounds haven't been checked against measurements. In compounds, activation energies were on average 51% off the measured ones, and 9 of 10 were too high. That misses our mark for the values. In tests, a final mesh 1.6 times as dense moved 9 solution energies by 0.03 eV on average (0.9% of their size, and 0.06 eV at most). Cells of twice the size moved 15 solution energies by 0.05 eV on average (1.4% of their size, and 0.19 eV at most). VASP in our DFT code's place moved 9 solution energies by 0.01 eV on average (0.3% of their size, and 0.03 eV at most).", "doubts": ["Some of these results are doubtful; see the notes after them."], "host": {"name": "IrO₂", "structure": "rutile", "space_group": "P4_2/mnm (136)", "r²SCAN lattice constants, Å": [4.488, 4.488, 3.161], "r²SCAN bulk modulus, GPa": 305, "supercell": "144 sites, at least 12.69 Å from their images", "formation energy, eV per atom": {"r²SCAN": -0.95, "PBEsol": -0.88, "RPBE": -0.61, "optB86b-vdW": -0.95}, "r²SCAN mean Bader charges, e": {"Ir": 1.86, "O": -0.93}, "r²SCAN chemical potentials, in eV from the pure elements'": {"Ir-rich": {"Ir": 0.0, "O": -1.43}, "O-rich": {"Ir": -2.86, "O": 0.0}}}, "sites": {"on the Ir site": {"solution energy, eV": {"against pure Ir": {"r²SCAN": 0.18, "PBEsol": -0.18, "RPBE": -0.66, "optB86b-vdW": -0.3}, "Ir-rich": {"r²SCAN": 0.18, "PBEsol": -0.18, "RPBE": -0.66, "optB86b-vdW": -0.3}, "O-rich": {"r²SCAN": -2.68, "PBEsol": -2.84, "RPBE": -2.49, "optB86b-vdW": -3.14}}, "agreement": "r²SCAN, PBEsol, RPBE and optB86b-vdW put its value against pure Ir from -0.66 to 0.18 eV, a spread of 467% of r²SCAN's value, and differ on its sign.", "in r²SCAN": {"guest's nearest atoms' distances, Å": {"O": [2.08, 2.08, 2.12, 2.12, 2.12, 2.12]}, "guest's Bader charge, e": 0.86, "guest's Bader volume, Å³": 6.2, "guest's moment, μB": 0.0, "relaxation volume, Å³": 3.0, "those distances in the perfect crystal, Å": {"O": [1.96, 1.96, 1.99, 1.99, 1.99, 1.99]}, "guest's distance from the site, Å": 0.0, "largest move of a host atom, Å": 0.13, "strain energy of the fixed cell, eV": 0.01, "atoms around the guest (x y z from it, Å)": "O 1.47 1.47 0.00; O -1.47 -1.47 0.00; O 0.90 -0.90 1.70; O 0.90 -0.90 -1.70; O -0.90 0.90 -1.70; O -0.90 0.90 1.70; Ir 0.00 0.00 -3.15; Ir 0.00 0.00 3.16; O 3.08 -1.37 0.00; O -3.08 1.37 0.00; O 1.37 -3.08 0.00; O -1.37 3.08 0.00"}}, "added, as an interstitial": {"solution energy, eV": {"r²SCAN": 1.12, "PBEsol": 1.53, "RPBE": 1.6, "optB86b-vdW": 1.26}, "agreement": "r²SCAN, PBEsol, RPBE and optB86b-vdW put it from 1.12 to 1.60 eV, a spread of 43% of r²SCAN's value.", "in r²SCAN": {"form": "The guest lies off the sites, 1.63 Å from the nearest.", "guest's nearest atoms' distances, Å": {"O": [1.99, 1.99, 2.26, 2.26, 2.26, 2.26], "Ir": [2.4, 2.4]}, "guest's Bader charge, e": 0.83, "guest's Bader volume, Å³": 5.4, "guest's moment, μB": 0.0, "relaxation volume, Å³": 7.8, "atoms around the guest (x y z from it, Å)": "O 1.14 1.63 -0.01; O -1.14 -1.63 -0.01; O -1.40 0.85 1.55; O 1.40 -0.85 1.55; O 1.40 -0.85 -1.56; O -1.40 0.85 -1.56; Ir 2.40 0.02 -0.01; Ir -2.40 -0.02 -0.01; Ir 0.03 2.29 1.58; Ir -0.03 -2.29 1.58; Ir 0.03 2.28 -1.59; Ir -0.03 -2.29 -1.59; O -0.84 3.12 -0.01; O 0.84 -3.12 -0.01", "strain energy of the fixed cell, eV": 0.04}}}, "compared": {"Ir-rich": {"lowest of these sites": {"r²SCAN": "Ir site", "PBEsol": "Ir site", "RPBE": "Ir site", "optB86b-vdW": "Ir site"}, "each route's highest saddle over the guest on its lowest site, eV": {"as an interstitial": {"r²SCAN": 1.18, "PBEsol": 1.93, "RPBE": 2.45, "optB86b-vdW": 1.79}, "by Ir vacancies": {"r²SCAN": 7.85, "PBEsol": 6.89, "RPBE": 5.7, "optB86b-vdW": 6.89}}, "lowest of these routes": {"r²SCAN": "as an interstitial", "PBEsol": "as an interstitial", "RPBE": "as an interstitial", "optB86b-vdW": "as an interstitial"}}, "O-rich": {"lowest of these sites": {"r²SCAN": "Ir site", "PBEsol": "Ir site", "RPBE": "Ir site", "optB86b-vdW": "Ir site"}, "each route's highest saddle over the guest on its lowest site, eV": {"as an interstitial": {"r²SCAN": 4.03, "PBEsol": 4.59, "RPBE": 4.27, "optB86b-vdW": 4.62}, "by Ir vacancies": {"r²SCAN": 4.99, "PBEsol": 4.24, "RPBE": 3.88, "optB86b-vdW": 4.05}}, "lowest of these routes": {"r²SCAN": "as an interstitial", "PBEsol": "by Ir vacancies", "RPBE": "by Ir vacancies", "optB86b-vdW": "by Ir vacancies"}}}, "notes_on_the_results": {"doubts": ["The route by Ir vacancies has doubts, which its own record lists."]}, "run_times": ["r²SCAN relaxation of the perfect supercell, in our DFT code (144 atoms): 59 s on 16 vCPUs (AMD EPYC).", "r²SCAN single points at the full cutoff, on the fine mesh with a search for lower electronic states, and on the coarse mesh, in our DFT code (144 atoms): 539 s on 32 vCPUs (AMD EPYC).", "single points in PBEsol, RPBE, optB86b-vdW, in our DFT code (144 atoms): 159 s on 8 vCPUs (AMD EPYC).", "relaxations of a reference crystal or molecule in each functional, in our DFT code, 8 runs (1 to 6 atoms): 8 to 46 s each on 8 vCPUs (AMD EPYC).", "a search for single sites' forms with the learned potential PET-MAD-S 1.6, which only proposes structures (144 atoms): 114 s on 4 vCPUs (AMD EPYC).", "r²SCAN relaxations of one site, in our DFT code (144 atoms): 74 s on 8 vCPUs (AMD EPYC).", "r²SCAN single points at the full cutoff, on the fine mesh with a search for lower electronic states, and on the coarse mesh, in our DFT code, 4 runs (144 to 145 atoms): 51 to 81 s each on one H100.", "single points in PBEsol, RPBE, optB86b-vdW, in our DFT code, 2 runs (144 to 145 atoms): 12 to 35 s each on one H100.", "a search for forms and paths with the learned potential PET-MAD-S 1.6, which only proposes structures (145 atoms): 2,170 s on 8 vCPUs (Intel Xeon).", "a stretch of the search for the lowest path, which is many r²SCAN relaxations and elastic bands, in our DFT code (145 atoms): 138 s on one H100."]}